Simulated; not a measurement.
{"material": "amorphous Si₆₂H₃₈ at 1.868 g/cm³", "nominal_atomic_percent": {"H": 38.0, "Si": 62.0}, "how_its_cells_were_made": "Learned potentials (NEPs) cooled 6 melts of about 137 atoms (starting temperature 2000 to 2500 K) at 4.3 to 340 K/ps, at the stated density. Of several coolings of each, the amorphous one of lowest energy was annealed by the learned potential PET-MAD. The amorphous ones were 6 from NEP89. VASP, in r²SCAN+rVV10 without spin, then relaxed each glass's atoms at 0 K. Springs hindered gas molecules from forming while it was hot. The density is an input. So fast a quench leaves far more dangling bonds than a real film has, and the composition may really crystallise or unmix.", "cells": 6, "density": {"method": "It's an input.", "g_per_cm3": 1.87}, "pressure": {"method": "The static pressure at that density, in r²SCAN+rVV10 by our DFT code.", "known_error": "It was within 1.5 GPa of VASP's in 19 films. It depends on the quench, and isn't a prediction of a deposited film's stress.", "gpa": 1.2}, "thermal_conductivity": {"method": "Calculated by the harmonic theory of Allen and Feldman, in r²SCAN+rVV10 without spin, by our plane-wave PAW DFT code. That relaxed each cell's atoms again at its volume, to 0.003 eV/Å, and found its force constants by perturbation theory, at 500 eV and the k-point (¼, ¼, ¼). They were interpolated to 4×4×4 wavevectors, with the long-ranged forces of the Born charges. Those forces are left out in cells 1, 5 and 6, where the filled and empty levels at that k-point, which may be a defect's, lie within 0.5 eV, and the levels there are smeared by 0.05 eV. A mode's diffusivity sums its couplings to the others by the heat flux, and we gave that sum's delta function a Gaussian's standard deviation of 1.1 meV, which is four spacings of the lower half of the modes. The modes have Bose–Einstein statistics, and the structure is frozen at every temperature. Anharmonicity, the long free paths of sound waves, any electrons' heat and a film's interfaces are left out.", "known_error": "It failed its check, and can read far too low. For 17 films of silicon nitride, silicon and carbon at room temperature, it gave a median 0.7 of the measured value, and 0.4 to 1.0 for eight in ten. It told them apart no better than one constant does. Hydrogenated silicon came out at a third of the measured value, and a bulk diamond-like carbon at under a tenth. Three carbon films read 0.8 to 1.5 at room temperature, and 0.4 to 0.9 at 100 K.", "numerical_tests": "In tests on ten networks' cells, more k-points moved the value at 300 K by 1% or less, and the Born charges' forces by up to 3%. Twice the atoms raised silicon's by 11%. VASP's force constants, with our own sum, agreed within about 1% in one cell.", "at_300_k_w_per_m_k": 0.484, "its_standard_error_over_the_cells": 0.009, "by_cell_at_300_k_w_per_m_k": {"1": 0.484, "2": 0.47, "3": 0.503, "4": 0.513, "5": 0.451, "6": 0.484}, "thermal_diffusivity_at_300_k_mm2_per_s": 0.292, "by_temperature_w_per_m_k": {"100 K": 0.302, "150 K": 0.381, "200 K": 0.431, "250 K": 0.463, "300 K": 0.484, "400 K": 0.51, "500 K": 0.523, "600 K": 0.531}, "notes_on_the_results": {"cautions": ["Cell 1: It had an imaginary mode of 4.4 cm⁻¹ at Γ, and was pushed along that and relaxed again."]}}, "minimum_thermal_conductivity": {"method": "Cahill and Pohl's formula, for comparison, with the speeds of sound from Voigt's averages of VASP's r²SCAN+rVV10 elastic constants. For those a learned potential proposed how the ions follow a strain.", "known_error": "For 17 films, the value at 300 K was a median 0.75 of the measured one, and 0.55 to 1.5 for eight in ten. It told them apart no better than one constant does.", "longitudinal_and_transverse_speeds_km_per_s": [6.18, 3.54], "at_300_k_w_per_m_k": 1.0, "at_high_temperature_w_per_m_k": 1.2}, "thermodynamics": {"method": "Our harmonic sums over the same r²SCAN+rVV10 modes of our DFT code, at constant volume.", "known_error": "They weren't checked against measurements. They leave out anharmonicity, expansion, the glass transition and the configurational entropy.", "heat_capacity_j_per_g_k": {"100 K": 0.336, "150 K": 0.52, "200 K": 0.675, "250 K": 0.797, "300 K": 0.888, "400 K": 1.01, "500 K": 1.09, "600 K": 1.14}, "vibrational_entropy_at_300_k_j_per_k_and_mole_of_atoms": 15.6, "zero_point_energy_mev_per_atom": 116.0}, "vibrations": {"method": "Our sums over the same harmonic r²SCAN+rVV10 modes and Allen–Feldman diffusivities of our DFT code, with the cells pooled. A participation ratio is 1 where all atoms share a mode's energy equally.", "known_error": "They weren't checked against measurements. In four cells of various glasses, VASP's wavenumbers agreed within about 5 cm⁻¹ (root mean square). So small a cell describes the lowest band poorly, and overstates a localised mode's participation ratio.", "columns": ["per cent of the modes", "their mean diffusivity in mm²/s", "per cent of the conductivity at 300 K", "their mean participation ratio at Γ", "per cent of the infrared intensity at Γ, by the Born charges of cells 2, 3 and 4"], "by_wavenumber_per_cm": {"0 to 100": [5.6, 0.861, 25.8, 0.3, 0.2], "100 to 200": [18.4, 0.443, 42.3, 0.37, 1.2], "200 to 300": [7.8, 0.269, 10.1, 0.25, 1.0], "300 to 400": [10.0, 0.216, 9.2, 0.29, 1.1], "400 to 500": [17.5, 0.122, 8.0, 0.28, 3.0], "500 to 600": [10.1, 0.059, 1.9, 0.13, 10.4], "600 to 700": [10.6, 0.086, 2.4, 0.09, 34.2], "700 to 800": [3.7, 0.04, 0.3, 0.05, 7.4], "800 to 900": [2.2, 0.009, 0.0, 0.03, 6.2], "900 to 1000": [1.5, 0.009, 0.0, 0.03, 3.4], "2000 to 2100": [0.8, 0.0, 0.0, 0.01, 3.5], "2100 to 2200": [8.8, 0.006, 0.0, 0.02, 19.8], "2200 to 2300": [2.9, 0.004, 0.0, 0.02, 3.7]}}, "dielectric_response": {"method": "Perturbation theory in r²SCAN+rVV10 by our DFT code, on a shifted 2×2×2 mesh, with the ions' part from the harmonic modes at Γ. One soft mode can dominate that part in a cell, so these are medians over cells 2, 3 and 4.", "known_error": "These weren't checked against measurements, and defect levels in a quenched cell's gap can inflate them. In 16 cells the electronic constant was a median 7% above that of a method in VASP, and the static one 11%.", "electronic_dielectric_constant": 8.78, "static_dielectric_constant": 10.1, "mean_born_charges_e": {"H": -0.56, "Si": 0.34}}, "run_times": ["r²SCAN+rVV10 relaxation, perturbation theory and Allen–Feldman sums in our DFT code, 3 runs (137 atoms): 2,103 to 5,398 s each on 16 vCPUs (AMD EPYC).", "r²SCAN+rVV10 relaxation, perturbation theory with a field and Allen–Feldman sums in our DFT code, 3 runs (136 to 137 atoms): 1,824 to 2,440 s each on 16 vCPUs (AMD EPYC)."]}